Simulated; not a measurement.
{"formula": "Y2O3", "space_group": "C2/m", "property": "point defect", "of": {"defect": "C on O's site", "site": ["O", "2a", 0, 0, 0]}, "method": {"name": "r²SCAN supercell at one k-point, searched from several starting structures in PBEsol, corrected for its size, and set against HSE06's band edges", "program": "VASP 6.6.1, with our DFT code for the band edges and the permittivity, and pydefect 0.10.1 for the correction", "known_error": "Twenty-four acceptors' levels were 0.26 eV from measured ones on average, and mostly too deep; formation energies were 0.5 eV off for Schottky and Frenkel pairs, nearly all in halides, and a like calculation of neutral oxygen vacancies was 0.8 eV off."}, "notes": ["The remaining notes are on the crystal's structure and ground state.", "A real form can lie above another if it is made at high pressure or temperature. DFT can also misrank two forms, as r²SCAN puts rutile above anatase, and hcp Co above bcc.", "The gap in r²SCAN is typically 20 to 30% too narrow, by our tests."], "caution": "Some of these results are doubtful; see the notes after them.", "structure": {"cell": {"a": 13.947, "b": 3.489, "c": 8.613, "beta": 100.2}, "sites": [["Y", "4i", 0.1353, 0, 0.4875], ["Y", "4i", 0.1906, 0, 0.137], ["Y", "4i", 0.4671, 0, 0.1866], ["O", "2a", 0, 0, 0], ["O", "4i", 0.0291, 0, 0.6569], ["O", "4i", 0.2934, 0, 0.3767], ["O", "4i", 0.3254, 0, 0.0302], ["O", "4i", 0.3724, 0, 0.7177]], "relaxed_in": "r²SCAN", "starting_structure": "a calculated one from the Materials Project"}, "values": {"host_band_gap_eV": 5.61, "stable_charges": null, "transition_levels": [{"charges": "+4/+3", "above_valence_band_eV": 2.25, "below_conduction_band_eV": 3.36}, {"charges": "+3/+2", "above_valence_band_eV": null, "below_conduction_band_eV": null}, {"charges": "+2/0", "above_valence_band_eV": null, "below_conduction_band_eV": null}, {"charges": "0/-1", "above_valence_band_eV": 2.92, "below_conduction_band_eV": 2.68}, {"charges": "-1/-2", "above_valence_band_eV": 3.64, "below_conduction_band_eV": 1.97}], "formation_energy_with_fermi_level_at_valence_band_top_eV": {"+4": -6.64, "+3": -4.4, "+2": null, "+1": 0.7, "0": 3.03, "-1": 5.95, "-2": 9.59}, "formation_energy_with_fermi_level_in_mid_gap_eV": 3.03, "growth_for_these_energies": {"favours_the_defect": "most", "chemical_potentials_from_elements_at_0_K_eV": {"C": -0.17, "O": -5.77}, "in_equilibrium_with": ["solid Y₄C₇ from the Materials Project", "solid Y₂CO from Alexandria"]}, "unpaired_electrons": {"+4": 0, "+3": 1, "+2": 0, "0": 2, "-1": 1, "-2": 0}, "capture_of_a_carrier": {"charge_before": -1, "captures": "hole", "zero_phonon_line_eV": 2.92, "relaxation_energy_eV": 0.91, "mean_phonon_energy_meV": 49, "huang_rhys_factor": 18.5, "classical_barrier_to_nonradiative_capture_eV": 1.1, "emission_peak_if_radiative_eV": 2.01, "emission_width_at_300_K_eV": 0.58}}, "ground_state": {"method": "r²SCAN", "program": "our DFT code", "energy_above_hull_meV_per_atom": 34, "magnetic_order": "none"}, "notes_on_the_results": {"notes": ["Charges from +4 to −2 were calculated, in a supercell of 75 atoms whose images lie 10.2 Å apart. There, at one mean-value k-point, away from Γ, VASP relaxed 23 defect structures with PBEsol, and then, with r²SCAN, the best at each charge that the defect held. A relaxation stops, often at its first step in the second functional, once it is predicted to gain under 4 meV more in the first or 8 meV in the second, and that gain is counted. One that runs out of steps may have up to 50 meV left. The size correction (after Kumagai and Oba) uses a static permittivity of 17 to 26 by axis. Of three sites it is on the one that is lowest at a charge of −2, by 1.07 and 1.23 eV in PBEsol. Its other charges were started only there, and on another site its levels may differ. Of the five sites that O has, only three were calculated.", "Aligned by the mean electrostatic potential, HSE06's valence-band top lies 0.74 eV below r²SCAN's, and its conduction-band bottom 0.27 eV above r²SCAN's, whose gap is 4.59 eV with the supercell's settings. Unless it is said below, a deep level stays put while those edges move, so its depth changes by that edge's shift.", "At a charge of −2, it has 6 Y at 2.42 to 2.55 Å, where O had 6 Y at 2.47 to 2.71 Å. At a charge of −1, with one unpaired electron and 55% of the atoms' spin on one C, it has 6 Y at 2.47 to 2.63 Å, where O had 6 Y at 2.47 to 2.71 Å. At a charge of 0, with two unpaired electrons and 61% of the atoms' spin on one C, it has 6 Y at 2.54 to 2.73 Å and 6 O at 3.05 Å, where O had 6 Y at 2.47 to 2.71 Å and 6 O at 3.05 Å. At a charge of +3, with one unpaired electron and 48% of the atoms' spin on one C, it has 2 O at 1.41 Å and 3 Y at 2.33 to 2.53 Å, where O had 6 Y at 2.47 to 2.71 Å (of which 3 Y are now 3.84 to 4.28 Å away), and lies 1.8 Å off the site. At a charge of +4, it has 2 O at 1.33 Å and 3 Y at 2.48 to 2.54 Å, where O had 6 Y at 2.47 to 2.71 Å (of which 3 Y are now 4.07 to 4.38 Å away), and lies 2.0 Å off the site.", "At a charge of +2 it or the atoms near it can rearrange, but the best such structure that was found misses being stable by 0.61 eV where it comes nearest: it has 2 O at 1.52 Å and 3 Y at 2.25 to 2.47 Å, where O had 6 Y at 2.47 to 2.71 Å (of which 3 Y are now 3.46 to 4.14 Å away), and lies 1.5 Å off the site.", "At a charge of −1 the defect can capture a hole from the valence-band top, which frees 2.92 eV. The atoms then move, by 2.1 amu^½ Å in mass-weighted distance, and give 0.91 eV to phonons, so the emission peaks at 2.01 eV. Of that relaxation, 0.38 eV is the correction for the cell's size, mostly for the ions' polarisation beyond it. The motion and its forces are only those within the cell. By the forces that set off that motion, the phonons' mean energy is 49 meV, and so the Huang–Rhys factor is 19. That makes the band 0.50 eV wide at half its height in the cold, and 0.58 eV at 300 K. The two states' parabolas cross 1.1 eV up, which is the classical barrier to capture without light. Any error in HSE06's gap passes into these energies. Stiff modes rule the phonons' mean energy, so the Huang–Rhys factor is a lower bound. The hole is taken from its band's edge, though by this method it first traps itself in this crystal, by 0.52 eV, which would lower the zero-phonon line by as much. In our tests in GaN, this method's emission peaks were 0.15 to 0.9 eV too low.", "The closed shell at a charge of +2 came out unstable beside a stable open one, from whose structure it wasn't started. So a lower form or spin of it may have been missed, and its energy and levels aren't settled.", "These numbers aren't settled, and are only for information. The charges that came out stable are +4, +3, 0, −1 and −2. With the Fermi level at the valence-band top, the formation energy came out at −1.31 eV at a charge of +2. Counted from the valence-band top, the runs put the level (+3/0) at 2.48 eV.", "O₂ is taken as no richer than at 1000 K and 1 bar, and all else is at 0 K. With the Fermi level less than 1.66 eV above the valence-band top, or less than 0.81 eV below the conduction-band bottom, its energy is below zero, so it would form until it had pushed the Fermi level back.", "The size correction reaches 1.6 eV, so the energy at a charge of +4 is less sure. No charge more positive than +4 was calculated, though it may reach one, so a level may be missing, and the formation energy too high. Each charge's spin was chosen in PBEsol, at a k-point that splits degenerate levels, so a higher one may be the true one. At a charge of +4 it has moved so far that it is really an interstitial beside a vacancy. Only the nearest neighbours are listed, so longer bonds may be left out. HSE06 often makes so wide a gap too narrow, by a few tenths of an eV or, in the widest, by over 2 eV, so levels may lie further from one edge or both than is given, and one just inside the true gap may be missed. The edges' error also passes into the formation energies of charged states, and of those with a shallow or localised carrier.", "The remaining notes are on the crystal's structure and ground state.", "The crystal lies 34 meV per atom above another structure of this formula, a measured one (COD 1513300) in space group Ia-3."]}, "run_times": {"this_property": ["Our DFT code, r²SCAN single point (15 atoms, 60 k-points): 8 s on 4 vCPUs (AMD EPYC).", "Our DFT code, HSE06 single point with band energies (15 atoms, 36 k-points, bands at 3 k-points): 51 s on 16 vCPUs (AMD EPYC).", "Our DFT code, r²SCAN single point with band energies (15 atoms, 108 k-points, bands at 4 k-points): 9 s on 4 vCPUs (AMD EPYC).", "Our DFT code, r²SCAN DFPT Γ-point phonons, permittivity and Born charges with their ground state (15 atoms, 60 k-points, further k-points of its own for the field's response): 31 s on 16 vCPUs (Intel Xeon).", "pydefect, finite-size charge corrections, 31 runs: 2 to 11 s each on 4 vCPUs, summing to 90 s.", "Its runs, timed or not, include those on the perfect crystal, and any on an element, but not those behind its hull of competing phases."]}}